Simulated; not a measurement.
{"formula": "Ni2MnSbO6", "space_group": "P1", "property": "band gap", "method": {"name": "HSE06, without phonons or spin–orbit coupling, but for the values that name the coupling", "program": "dft", "known_error": "In our tests on 44 magnetic insulators of 3d metals, HSE06 missed the measured gap, mostly an edge of absorption, by 0.7 eV on average, and was usually too wide."}, "notes": ["The least direct gap is taken within one spin.", "HSE06's band edges were sought on its k-mesh, at points where the ground state's bands lie at or near their edges, and where its own levels pointed to a narrower gap. So a place that symmetry doesn't fix is usually taken from those bands, and is only rough.", "That is with the moments along c, and is only an estimate, since a magnet's band edges may be other states in the two methods.", "Coordinates of k are in the reciprocal axes of the conventional cell.", "The remaining notes are on the crystal's structure and ground state.", "r²SCAN+U can choose the wrong magnetic order, or give one to a crystal that really has none."], "values": {"band_gap_eV": 2.44, "gap_type": "indirect", "valence_top_at": "Γ", "conduction_bottom_at": "near k = (0.38, 0.21, 0.5)", "least_direct_gap_eV": 2.54, "least_direct_gap_at": "zone-boundary point k = (0.5, 0.5, 0.5)", "band_gap_with_spin_orbit_eV": 2.44, "sizes_of_the_largest_moments_within_atomic_spheres_μB": {"Mn": 3.35, "Ni": 1.7}}, "structure": {"cell": {"a": 5.043, "b": 5.126, "c": 5.401, "alpha": 62.68, "beta": 89.71, "gamma": 61.68}, "sites": [["Ni", "1a", 0, 0, 0], ["Ni", "1a", 0.4916, 0.0123, 0.4902], ["Mn", "1a", 0.2902, 0.4225, 0.884], ["Sb", "1a", 0.7953, 0.4123, 0.3935], ["O", "1a", 0.0828, 0.2347, 0.1799], ["O", "1a", 0.1891, 0.2351, 0.6849], ["O", "1a", 0.4075, 0.5149, 0.177], ["O", "1a", 0.5758, 0.5197, 0.6834], ["O", "1a", 0.7077, 0.8798, 0.2036], ["O", "1a", 0.8881, 0.9364, 0.6721]], "relaxed_in": "r²SCAN+U (U = 2.4 eV on Ni and 1.7 eV on Mn)", "starting_structure": "a calculated one from the Alexandria database"}, "ground_state": {"method": "r²SCAN+U", "program": "dft", "energy_above_hull_meV_per_atom": 34, "band_gap_eV": 1.09, "band_gap_with_spin_orbit_eV": 1.08, "magnetic_order": "ferrimagnetic"}, "notes_on_the_results": {"notes": ["Both edges belong to the majority spin.", "Spin–orbit coupling doesn't change the gap in r²SCAN+U on this structure, and so is taken not to change HSE06's."]}, "run_times": {"this_property": ["HSE06 single point with band energies (10 atoms, 4×4×4 k-mesh, bands at 3 k-points, spin-polarised): 32 s on 16 vCPUs (AMD EPYC)."]}}